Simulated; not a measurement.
{"formula": "MgZn2Ga", "space_group": "P4/mmm", "property": "Bader charges", "method": {"name": "r²SCAN, with Bader's analysis of the density", "program": "our DFT code", "known_error": "In our tests on over 100 crystals, our DFT code's and VASP's mean charges of an element differed by 0.01 e in the median, and by about 0.3 e at most, in perchlorates, where our DFT code's match a calculation with all the electrons."}, "notes": ["A Bader charge is not an oxidation state: in a salt it's usually smaller, and in an alloy it also counts how the atoms share the space.", "Our own script averages the atoms' charges, and gives any maximum of the density on a bond between two like atoms of a non-metal or metalloid to those atoms.", "Electrons between the atoms, as in an electride, count as an atom's unless the density has a maximum there."], "values": {"mean_charges_e": {"Mg": 1.59, "Zn": -0.45, "Ga": -0.69}, "mean_basin_volumes_Å3": {"Mg": 5.9, "Zn": 18.8, "Ga": 21.5}}, "structure": {"cell": {"a": 4.025, "c": 4.009}, "sites": [["Mg", "1a", 0, 0, 0], ["Zn", "2e", 0, 0.5, 0.5], ["Ga", "1c", 0.5, 0.5, 0]], "relaxed_in": "r²SCAN", "starting_structure": "a calculated one from the Alexandria database"}, "ground_state": {"method": "r²SCAN", "program": "our DFT code", "energy_above_hull_meV_per_atom": 82, "magnetic_order": "none"}, "notes_on_the_results": {"notes": ["The remaining notes are on the crystal's structure and ground state.", "Another structure of this formula, one from Alexandria in space group Cmcm, lies 50 meV per atom below the crystal."]}, "run_times": {"this_property": ["Our DFT code, r²SCAN single point with Bader charges (4 atoms, 3,168 k-points): 16 s on 4 vCPUs (AMD EPYC)."]}}